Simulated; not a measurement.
{"formula": "SrPd3Te", "space_group": "I4mm", "property": "electric field gradients and quadrupole couplings", "method": {"name": "r²SCAN", "program": "our DFT code", "known_error": "In our tests on 74 crystals, 83 quadrupole couplings of various elements lay typically 10% from the measured ones, and within 25% four times in five, though small ones can be far off."}, "notes": ["The gradients are for atoms at rest. Vzz is the tensor's principal value of largest size. A coupling is the size of eQVzz/h, for the isotope's tabulated quadrupole moment Q (Stone, IAEA, INDC(NDS)-0833, 2021). A site's number counts its element's sites in the structure's order.", "Spin–orbit coupling is left out, which can move the gradients at and beside Te. In our tests it moved some heavy elements' by next to nothing, and Bi's in Bi₂Se₃ by over half."], "caution": "Some of these results are doubtful; see the notes after them.", "structure": {"cell": {"a": 4.446, "c": 10.999}, "sites": [["Sr", "2a", 0, 0, 0], ["Pd", "2a", 0, 0, 0.4071], ["Pd", "4b", 0, 0.5, 0.2631], ["Te", "2a", 0, 0, 0.6389]], "relaxed_in": "r²SCAN", "starting_structure": "a calculated one from the Alexandria database"}, "values": {"sites": {"Sr": {"Vzz_1e21_V_per_m2": -0.68, "asymmetry": 0.0, "isotope": "87Sr", "quadrupole_coupling_size_MHz": 5.01, "highest_NQR_line_MHz": 0.834}, "Pd1": {"Vzz_1e21_V_per_m2": -2.28, "asymmetry": 0.0, "Vzz_axis": "along c (towards a neighbouring Te)", "isotope": "105Pd", "quadrupole_coupling_size_MHz": 36.4, "highest_NQR_line_MHz": 10.9}, "Pd2": {"Vzz_1e21_V_per_m2": 3.1, "asymmetry": 0.78, "Vzz_axis": "along c", "isotope": "105Pd", "quadrupole_coupling_size_MHz": 49.5, "highest_NQR_line_MHz": 13.6}, "Te": {"Vzz_1e21_V_per_m2": 11.3, "asymmetry": 0.0}}}, "ground_state": {"method": "r²SCAN", "program": "our DFT code", "energy_above_hull_meV_per_atom": 175, "magnetic_order": "none"}, "notes_on_the_results": {"notes": ["By Löwdin's projections, Pd1's d orbitals hold 9.41 electrons, and dxy + dx²−y² − (dxz + dyz)/2 − dz² is +0.13, with z along the axis of Vzz; Pd2's d orbitals hold 9.42 electrons, and dxy + dx²−y² − (dxz + dyz)/2 − dz² is −0.03, with z along the axis of Vzz. These counts move charge from anions to cations, so they compare only between sites with like neighbours, and to about 0.03 electron. A positive imbalance makes Vzz more positive, but uneven p orbitals, which aren't counted, often outweigh it.", "The gradient at Pd1 and Pd2 is what is left of large parts that cancel. In our repeats of gradients over 0.3 × 10²¹ V/m² that passed our other checks, our DFT code's and VASP's sizes differed by over a quarter at 3 of 36 sites of Pd and 12 of 55 of Pt.", "At Sr and Te, a coarser mesh of k-points may change the gradient by up to a quarter, or by 0.04 × 10²¹ V/m² where it is small."]}, "run_times": {"this_property": ["Our DFT code, r²SCAN single point with electric field gradients, 2 runs (5 atoms): 51 s (1,600 k-points) and 99 s (3,888 k-points) on 4 vCPUs (Intel Xeon).", "Our DFT code, r²SCAN single point (5 atoms, 864 k-points): 45 s on 4 vCPUs (Intel Xeon).", "Together these used 13 vCPU-minutes."]}}